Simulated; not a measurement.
{"formula": "Sc6Ir7Ga16", "space_group": "Fm-3m", "property": "electric field gradients and quadrupole couplings", "method": {"name": "r²SCAN", "program": "dft", "known_error": "These runs use's own PAW data, which differ from the ground state's."}, "notes": ["The gradients are for atoms at rest. Vzz is the tensor's principal value of largest size. A coupling is the size of eQVzz/h, for the isotope's tabulated quadrupole moment Q (Stone, IAEA, INDC(NDS)-0833, 2021). A site's number counts its element's sites in the structure's order.", "Spin–orbit coupling is left out, which can move the gradients at and beside Ir. In our tests it moved some heavy elements' by next to nothing, and Bi's in Bi₂Se₃ by over half."], "caution": "Some of these results are doubtful; see the notes after them.", "values": {"sites": {"Sc": {"Vzz_1e21_V_per_m2": 3.63, "asymmetry": 0.0, "isotope": "45Sc", "quadrupole_coupling_size_MHz": 19.3, "highest_NQR_line_MHz": 4.13}, "Ir1": {"Vzz_1e21_V_per_m2": 0.0}, "Ir2": {"Vzz_1e21_V_per_m2": -4.05, "asymmetry": 0.89, "Vzz_axis": "along ⟨110⟩", "isotope": "191Ir", "quadrupole_coupling_size_MHz": 80.0, "highest_NQR_line_MHz": 45.0}, "Ga1": {"Vzz_1e21_V_per_m2": 1.82, "asymmetry": 0.0, "isotope": "69Ga", "quadrupole_coupling_size_MHz": 7.51, "highest_NQR_line_MHz": 3.75}, "Ga2": {"Vzz_1e21_V_per_m2": 11.0, "asymmetry": 0.0, "isotope": "69Ga", "quadrupole_coupling_size_MHz": 45.7, "highest_NQR_line_MHz": 22.8}}}, "structure": {"cell": {"a": 12.351}, "sites": [["Sc", "24e", 0.2792, 0, 0], ["Ir", "4a", 0, 0, 0], ["Ir", "24d", 0, 0.25, 0.25], ["Ga", "32f", 0.1244, 0.1244, 0.1244], ["Ga", "32f", 0.3464, 0.3464, 0.3464]], "relaxed_in": "r²SCAN", "starting_structure": "a calculated one from the Materials Project"}, "ground_state": {"method": "r²SCAN", "program": "dft", "energy_above_hull_meV_per_atom": 58, "magnetic_order": "none"}, "notes_on_the_results": {"notes": ["By Löwdin's projections in the DFT code, Ir2's d orbitals hold 8.09 electrons, and dxy + dx²−y² − (dxz + dyz)/2 − dz² is −0.04, with z along the axis of Vzz. These counts move charge from anions to cations, so they compare only between sites with like neighbours, and to about 0.03 electron. A positive imbalance makes Vzz more positive, but uneven p orbitals, which aren't counted, often outweigh it.", "The gradient at Ir2 is less sure than the known error says.", "At Sc, Ga1 and Ga2, a coarser mesh of k-points may change the gradient by up to a quarter, or by 0.04 × 10²¹ V/m² where it is small.", "Where the asymmetry is near 1, Vzz's sign and axis say little.", "The remaining notes are on the crystal's structure and ground state.", "Spin–orbit coupling takes the ground state's density of states at the Fermi level from 0.52 to 0.38 per eV per atom."]}, "run_times": {"this_property": ["r²SCAN single point with electric field gradients (29 atoms, 6×6×6 k-mesh): 71 s on 4 vCPUs (Intel Xeon).", "r²SCAN single point with electric field gradients on a coarser k-mesh as a check (29 atoms, 5×5×5 k-mesh): 45 s on 4 vCPUs (Intel Xeon).", "r²SCAN single point (29 atoms, 6×6×6 k-mesh): 17 s on 16 vCPUs (AMD EPYC).", "Together these used 12 vCPU-minutes."]}}